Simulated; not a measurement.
{"material": "amorphous SiO₂/largely crystalline HfO₂ with an oxide layer of 50% C and 50% Ca", "family": "dipole layers between amorphous silica and largely crystalline hafnia", "design": {"dopant": "C", "codopant": "Ca", "share": 50}, "added_cations_1e14_per_cm2": {"C": 3.63, "Ca": 3.63}, "method": "Learned potentials made this structure. NEP89 quenched the two films, and PET-MAD relaxed them, and then, with every mass set to 25 u, melted the middle of the stack at 5000 K, held it at 3200 K for 4.5 ps, cooled it to 1400 K in 9 ps and then to 100 K, and relaxed it. r²SCAN at 500 eV (PAW, Γ point, dipole correction) then relaxed it for up to 12 steps, towards 0.12 eV/Å. Atoms tagged 0 stayed where the potentials put them, and those tagged 2 moved as one body. The undoped stacks' and crystalline oxides' values were calculated beforehand in the DFT code, with the same PAW files. A threshold shift is the vacuum step of a blank, which is the same stack with a layer of HfO₂, less this stack's. In trials with C alone, no chain of bonds joined the silica to the hafnia in 12 of 16 cells. The shift of such a cell is that of two separate faces with the oxide between them, and not of a bonded gate stack. About half of the carbon was free CO₂.", "check_against_measurements": "This method missed its check: for six elements, differences between mean shifts were 0.32 V off, where 0.25 was allowed and predicting no change gives 0.44. That supports a large change's direction, and not its size. The other quantities are unchecked. No measured shift was compared for C. No measured shift was compared for Ca.", "limits": "There is no silicon channel, gate metal or fixed charge, and the layer was put at the interface by hand. The potentials have no explicit long-range electrostatics. PET-MAD's energies favour large dipoles more than r²SCAN's do, so it probably exaggerates differences between layers. The slab's free faces can set its gap. The melt's height is fixed by an assumed volume for each oxide, which the added thickness mostly repeats.", "note": "This is one small glass. Its step scatters from glass to glass by 0.6 to 1.2 V, depending on the layer, so only the mean of many is a prediction. A state's shares are as the DFT code divides it among the atoms, and another division would give other shares.", "zero_of_the_shifts": "The blank only adds HfO₂ to HfO₂, which should shift nothing, yet its vacuum step lies 0.26 ± 0.05 V from that of the stack with no layer, for an unknown cause. So the zero of these shifts is unsure by about that much, and those from the blank were mostly more negative than the measured ones.", "threshold_shift_of_all_cells_V": {"mean": -0.777, "standard_error": 0.092, "cells": 124, "mean_from_the_stack_with_no_layer": -0.517}, "r2SCAN": {"vacuum_step_hafnia_less_silica_eV": -0.726, "slab_gap_eV": 3.445, "highest_filled_state_shares": {"O": 0.95, "Si": 0.0, "Hf": 0.05, "Ca": 0.0, "C": 0.0}, "lowest_empty_state_shares": {"O": 0.43, "Si": 0.0, "Hf": 0.57, "Ca": 0.0, "C": 0.0}, "threshold_shift_V": -0.329, "largest_force_left_eV_per_angstrom": 0.231, "dopants": {"C": {"effective_coordination_number": 2.25, "oxygen_bond_angstrom": 1.189, "share_of_its_oxygens_on_Si": 0.0, "share_of_its_oxygens_on_Hf": 0.22}, "Ca": {"effective_coordination_number": 4.79, "oxygen_bond_angstrom": 2.313, "share_of_its_oxygens_on_Si": 0.47, "share_of_its_oxygens_on_Hf": 0.47}}, "Si_O_Si_bridges": 45, "oxygens_on_one_Si": 6, "O_O_bonds": 0}, "structure_from_the_learned_potentials": {"cell_angstrom": [10.5, 10.5, 30.0], "elements": "O Si O O O Si Si Si Si O O Si O O Si O O Si O O O Si O O O O O Si Si Si O O O O O Si O Si O Si O O O Si Si O O O Si Si O O Si O Si O O O O O O Si O O Si O O O O O O Si Hf O O Hf O Hf O Hf O O Hf O Hf O O O O O Hf Hf Hf O O Hf O O O Hf O Hf O Hf O O O O Hf Hf Hf Hf O Hf O O O Hf O O O O O Hf O Hf O O O O Hf O O O O Hf O O O O O Hf O O Ca O O O O O O O C C C O O O O Ca C O Ca Ca", "tags": "00010110100001111010110111100011010001011100000110011110100001100101011122221121112222111111222122112222111122111222211221212211111221112122221111111111111111111111", "positions_angstrom": [[9.705, 2.914, 5.529], [5.353, 4.503, 6.94], [2.316, 9.972, 6.053], [6.391, 3.581, 10.808], [0.91, 6.389, 7.869], [9.287, 6.187, 12.289], [7.61, 0.863, 13.089], [0.956, 6.766, 6.27], [1.601, 7.178, 11.835], [6.154, 0.969, 8.135], [7.594, 1.298, 5.967], [10.492, 2.656, 8.679], [0.578, 3.699, 7.583], [7.6, 8.775, 10.174], [5.052, 2.745, 11.291], [1.507, 7.293, 10.224], [2.295, 10.228, 10.514], [9.18, 1.547, 6.305], [5.276, 9.827, 10.102], [6.654, 5.392, 6.56], [1.49, 3.429, 11.806], [2.481, 9.976, 12.14], [1.204, 1.643, 9.057], [8.92, 10.274, 13.0], [1.027, 10.279, 12.814], [5.198, 2.318, 12.804], [9.696, 4.598, 12.311], [7.882, 5.614, 7.566], [3.874, 9.891, 6.59], [2.011, 6.292, 9.055], [0.178, 7.074, 12.54], [6.342, 6.264, 10.228], [5.508, 2.968, 6.422], [2.527, 5.856, 12.118], [10.183, 0.298, 5.956], [0.75, 9.684, 6.519], [4.953, 0.424, 5.887], [7.723, 7.218, 9.851], [9.308, 1.839, 7.904], [2.535, 4.474, 11.237], [10.236, 10.366, 10.516], [4.055, 4.056, 11.338], [0.666, 5.363, 5.447], [6.073, 1.426, 6.569], [3.725, 6.947, 6.752], [9.153, 5.271, 6.721], [5.13, 4.514, 8.56], [2.18, 4.832, 9.699], [10.367, 3.338, 11.583], [10.303, 4.247, 6.262], [4.221, 5.457, 6.295], [9.985, 3.393, 10.011], [1.034, 0.067, 9.517], [7.036, 0.572, 11.551], [6.336, 4.69, 9.65], [3.804, 10.355, 8.154], [10.083, 1.887, 12.154], [2.442, 7.147, 5.816], [4.506, 8.368, 6.515], [0.769, 9.697, 8.152], [0.193, 8.203, 6.053], [6.523, 9.59, 11.105], [6.157, 8.605, 12.309], [7.91, 7.113, 8.216], [4.909, 0.551, 9.104], [2.646, 8.322, 12.319], [7.689, 4.542, 8.787], [4.522, 1.801, 10.077], [3.37, 6.848, 8.349], [1.494, 3.991, 15.032], [8.893, 6.538, 10.725], [10.177, 0.287, 12.097], [0.859, 6.528, 24.115], [0.85, 2.526, 22.547], [0.858, 5.052, 22.731], [4.356, 1.274, 24.127], [10.342, 1.306, 20.034], [4.003, 10.258, 17.926], [2.608, 5.378, 24.547], [0.914, 3.101, 20.106], [2.667, 3.946, 20.901], [5.989, 6.57, 19.997], [6.106, 3.938, 23.021], [6.108, 0.126, 24.553], [0.855, 1.271, 24.126], [7.854, 10.305, 22.732], [8.092, 10.269, 20.001], [2.767, 9.221, 20.925], [0.696, 5.212, 19.519], [4.398, 3.849, 18.943], [5.876, 6.655, 17.804], [4.224, 2.522, 20.359], [7.857, 6.527, 24.117], [4.353, 7.775, 22.539], [0.856, 10.306, 22.725], [7.625, 4.755, 20.057], [2.605, 2.568, 24.501], [7.852, 2.528, 22.541], [5.932, 5.296, 15.957], [1.328, 10.305, 19.998], [6.109, 7.817, 24.494], [7.856, 1.276, 24.125], [4.358, 10.302, 22.738], [2.606, 3.936, 23.025], [7.327, 8.032, 18.147], [2.423, 1.491, 20.404], [9.023, 9.702, 15.919], [7.736, 2.759, 19.15], [6.106, 9.189, 23.023], [9.606, 9.192, 23.011], [4.814, 0.961, 14.475], [2.784, 5.047, 18.901], [2.066, 10.146, 18.23], [4.357, 6.522, 24.122], [2.6, 7.82, 24.492], [9.599, 2.572, 24.503], [7.852, 7.777, 22.532], [0.451, 6.834, 20.598], [3.907, 6.147, 17.732], [9.608, 5.383, 24.545], [4.356, 5.051, 22.732], [9.236, 4.352, 16.27], [9.607, 7.823, 24.482], [4.343, 7.79, 20.422], [4.353, 2.524, 22.542], [2.605, 9.188, 23.017], [4.32, 10.358, 16.04], [2.602, 6.684, 20.256], [8.887, 6.498, 20.361], [5.455, 2.481, 15.506], [7.682, 8.295, 20.014], [9.608, 0.128, 24.543], [6.107, 5.376, 24.545], [9.436, 3.705, 20.899], [4.646, 8.528, 18.574], [8.422, 1.614, 20.51], [2.602, 0.126, 24.546], [5.312, 6.001, 13.946], [7.856, 5.055, 22.73], [0.859, 7.777, 22.528], [6.104, 2.569, 24.496], [9.605, 3.94, 23.026], [4.903, 1.212, 18.959], [10.434, 8.727, 20.209], [4.769, 6.989, 12.044], [7.95, 2.317, 13.523], [6.617, 0.109, 14.151], [8.198, 6.511, 13.375], [5.988, 8.989, 20.973], [3.658, 0.155, 12.914], [5.792, 7.448, 15.621], [2.516, 1.916, 14.962], [5.647, 6.252, 15.148], [9.556, 0.182, 16.249], [2.003, 2.959, 15.01], [10.044, 6.473, 16.751], [1.759, 3.336, 18.374], [10.081, 1.155, 16.579], [7.098, 5.096, 18.214], [7.471, 8.456, 14.244], [9.644, 5.409, 16.52], [6.098, 3.738, 20.974], [6.558, 3.834, 14.079], [6.04, 3.074, 17.566]]}, "structure_after_r2SCAN": {"cell_angstrom": [10.5, 10.5, 30.0], "elements": "O Si O O O Si Si Si Si O O Si O O Si O O Si O O O Si O O O O O Si Si Si O O O O O Si O Si O Si O O O Si Si O O O Si Si O O Si O Si O O O O O O Si O O Si O O O O O O Si Hf O O Hf O Hf O Hf O O Hf O Hf O O O O O Hf Hf Hf O O Hf O O O Hf O Hf O Hf O O O O Hf Hf Hf Hf O Hf O O O Hf O O O O O Hf O Hf O O O O Hf O O O O Hf O O O O O Hf O O Ca O O O O O O O C C C O O O O Ca C O Ca Ca", "tags": "00010110100001111010110111100011010001011100000110011110100001100101011122221121112222111111222122112222111122111222211221212211111221112122221111111111111111111111", "positions_angstrom": [[9.705, 2.914, 5.529], [5.353, 4.503, 6.94], [2.316, 9.972, 6.053], [6.399, 3.548, 10.785], [0.91, 6.389, 7.869], [9.284, 6.156, 12.292], [7.583, 0.794, 13.073], [0.956, 6.766, 6.27], [1.579, 7.156, 11.837], [6.154, 0.969, 8.135], [7.594, 1.298, 5.967], [10.492, 2.656, 8.679], [0.578, 3.699, 7.583], [7.601, 8.737, 10.203], [5.052, 2.74, 11.282], [1.488, 7.274, 10.225], [2.272, 10.194, 10.489], [9.18, 1.547, 6.305], [5.27, 9.797, 10.062], [6.654, 5.392, 6.56], [1.51, 3.388, 11.774], [2.451, 9.94, 12.111], [1.204, 1.643, 9.057], [8.9, 10.232, 12.97], [0.999, 10.212, 12.792], [5.186, 2.294, 12.782], [9.73, 4.58, 12.316], [7.882, 5.614, 7.566], [3.874, 9.891, 6.59], [2.011, 6.292, 9.055], [0.158, 7.062, 12.543], [6.347, 6.243, 10.221], [5.508, 2.968, 6.422], [2.496, 5.825, 12.108], [10.183, 0.298, 5.956], [0.75, 9.684, 6.519], [4.953, 0.424, 5.887], [7.732, 7.19, 9.856], [9.308, 1.839, 7.904], [2.539, 4.452, 11.217], [10.211, 10.382, 10.497], [4.069, 4.066, 11.308], [0.666, 5.363, 5.447], [6.073, 1.426, 6.569], [3.725, 6.947, 6.752], [9.153, 5.271, 6.721], [5.13, 4.514, 8.56], [2.186, 4.827, 9.682], [10.381, 3.31, 11.588], [10.303, 4.247, 6.262], [4.221, 5.457, 6.295], [9.983, 3.379, 10.017], [1.015, 0.068, 9.513], [6.991, 0.513, 11.548], [6.338, 4.671, 9.648], [3.804, 10.355, 8.154], [10.105, 1.866, 12.177], [2.442, 7.147, 5.816], [4.506, 8.368, 6.515], [0.769, 9.697, 8.152], [0.193, 8.203, 6.053], [6.487, 9.541, 11.09], [6.076, 8.551, 12.275], [7.91, 7.113, 8.216], [4.909, 0.551, 9.104], [2.64, 8.292, 12.3], [7.689, 4.542, 8.787], [4.512, 1.793, 10.07], [3.37, 6.848, 8.349], [1.28, 3.983, 15.191], [8.898, 6.495, 10.722], [10.159, 0.265, 12.091], [0.388, 6.333, 23.997], [0.379, 2.331, 22.429], [0.387, 4.856, 22.613], [3.886, 1.079, 24.009], [9.97, 1.058, 19.818], [3.724, 10.05, 17.774], [2.137, 5.182, 24.429], [0.51, 2.868, 19.946], [2.232, 3.722, 20.774], [5.584, 6.383, 19.899], [5.635, 3.742, 22.903], [5.638, -0.069, 24.435], [0.384, 1.076, 24.009], [7.384, 10.11, 22.615], [7.947, 9.842, 20.156], [2.365, 9.027, 20.777], [0.289, 4.968, 19.37], [3.971, 3.577, 18.823], [5.508, 6.432, 17.731], [3.792, 2.282, 20.266], [7.386, 6.332, 24.0], [3.882, 7.58, 22.421], [0.386, 10.111, 22.607], [7.242, 4.479, 20.017], [2.134, 2.373, 24.383], [7.381, 2.332, 22.423], [5.762, 5.243, 15.868], [0.974, 10.068, 19.724], [5.638, 7.622, 24.377], [7.385, 1.081, 24.007], [3.887, 10.107, 22.62], [2.136, 3.74, 22.907], [6.958, 7.799, 18.066], [2.015, 1.271, 20.273], [9.087, 9.166, 15.782], [7.293, 2.377, 19.168], [5.635, 8.994, 22.905], [9.135, 8.997, 22.893], [4.774, 0.906, 14.415], [2.395, 4.807, 18.752], [1.781, 10.012, 17.98], [3.886, 6.327, 24.004], [2.129, 7.625, 24.374], [9.128, 2.376, 24.385], [7.381, 7.582, 22.414], [0.101, 6.592, 20.44], [3.556, 5.892, 17.593], [9.137, 5.187, 24.427], [3.885, 4.856, 22.614], [8.556, 4.116, 15.746], [9.136, 7.627, 24.364], [3.899, 7.619, 20.304], [3.882, 2.328, 22.424], [2.134, 8.993, 22.899], [4.194, 10.282, 15.925], [2.242, 6.415, 20.135], [8.49, 6.273, 20.315], [5.39, 2.403, 15.45], [7.226, 7.967, 19.972], [9.137, -0.068, 24.425], [5.636, 5.181, 24.428], [9.022, 3.448, 20.783], [4.267, 8.288, 18.428], [8.097, 1.286, 20.487], [2.131, -0.07, 24.428], [5.259, 5.878, 13.813], [7.385, 4.859, 22.612], [0.388, 7.581, 22.41], [5.633, 2.373, 24.378], [9.134, 3.744, 22.908], [4.544, 0.96, 18.9], [10.33, 8.364, 19.721], [4.716, 6.919, 11.959], [7.926, 2.252, 13.47], [6.593, 0.036, 14.139], [8.172, 6.462, 13.36], [5.537, 8.812, 20.852], [3.627, 0.157, 12.842], [5.495, 7.377, 15.486], [2.464, 2.011, 14.9], [5.475, 6.176, 15.033], [9.46, -0.257, 16.029], [1.869, 2.998, 15.063], [9.562, 6.019, 16.606], [1.358, 3.094, 18.217], [9.815, 0.809, 16.278], [6.722, 4.811, 18.178], [7.293, 8.329, 14.229], [9.058, 5.071, 16.185], [5.638, 3.572, 20.862], [6.578, 3.768, 14.135], [5.683, 2.783, 17.586]]}, "run_times": ["melt and quench of 2 cells with the learned potential PET-MAD, 64 runs (164 atoms): 2,156 to 4,932 s each on 4 vCPUs (AMD EPYC, Intel Xeon).", "r²SCAN relaxation, 125 runs (164 atoms): 141 to 1,114 s each on 16 vCPUs (AMD EPYC, Intel Xeon).", "HSE06 single point, 4 runs (164 atoms): 451 to 696 s each on 16 vCPUs (AMD EPYC)."]}